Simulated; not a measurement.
{"subject": "A step of wet etching: the Si–N bond of Si(CH₃)(NH₂)₂–NHSiH₃, attacked in water by OH⁻, with 3 further water molecules", "context": "The cluster is a free molecule that stands for one site of SiCN, with no lattice to hold it. The etchant is met in TMAH, KOH and ammonia baths. Clusters and etchants are crossed systematically, so this needn't be a workable etch, and one step's rate isn't a film's etch rate.", "cluster_smiles": "C[Si:1](N)(N)[NH:2][SiH3]", "etchant_smiles": "[OH-:3]", "numbered_atoms": "1 is the centre, 2 leaves it, and 3 or an atom like it attacks. Protons on N, O, S and halogens are free to move, so the names are of the starting forms.", "total_charge": -1, "method": {"search": "A learned potential (OrbMol-v2), with a correction for the solvent that we fitted to DFT, searched at random for the complexes, intermediates and saddles, with protons passing directly or by way of the other molecules. It kept only paths on which the named etchant breaks the named bond, though a water may bind the centre too, and which leave the cluster's other bonds whole. So an attack by another of the molecules, on another bond or on a capping group may be faster. Most of that search ran on a quicker network that we taught to copy the potential, which then refined the lowest. All structures are closed shells, so no path by way of radicals, or of the solid's own electrons and holes, was searched.", "structures_and_vibrations": "B3LYP-D4 in PySCF, in a C-PCM continuum of water with SMD's radii (but at least 2 Å for metals), then converged the lowest candidates, followed each saddle downhill to both its ends by relaxations in short steps, and gave the vibrations, by differences of its forces. Its basis is def2-SVP on H to F, and def2-TZVP on heavier atoms without the main groups' f functions, with diffuse functions on N, chalcogens and halogens. Every structure, vibration and energy here is from DFT or beyond. ", "energies": "Final energies are single points by PySCF, in the def2-TZVPD basis with density fitting, in SMD's continuum of water at 25 °C, with SMD18's radii for Br and I and at least 2 Å for each metal. Elements past Kr have def2's scalar-relativistic core potentials, and there is no other relativity, no spin–orbit coupling and no counterpoise correction. The second continuum is C-PCM, with 1.2 times the van der Waals radii (1.32 Å for H, and at least 2.4 Å for metals) and no surface tensions. The values in a vacuum are on the same structures. There most ions with two or more negative charges don't bind their last electrons, which only the basis holds in. CCSD(T) is a composite estimate of its basis limit in a vacuum, with ωB97M-V's solvation energy added: Hartree–Fock in quadruple zeta, MP2's correlation extrapolated from triple and quadruple zeta (both by PySCF), and Psi4's DLPNO-CCSD(T) less its local MP2 in triple zeta, with its normal cut-offs, but for a tight one on pairs and looser ones on triples. The bases are jun-cc-pV(n+d)Z for H, B to F and Al to Cl, cc-pwCVnZ for the d block, and aug-cc-pwCVnZ less its highest diffuse shell for the heavier p block, with core potentials from Cu on. The d block's outer cores and the heavier p block's d shells are correlated, and other cores are frozen. On 14 small reactions of ours, the local approximation was 0.014 eV (0.6% of their mean size) from canonical CCSD(T) on average, and at most 0.04 eV (3%), and bound every complex a little too weakly.", "charges_and_bond_orders": "Charges, Wiberg's bond orders (both in intrinsic atomic orbitals) and frontier levels are ωB97M-V's in SMD. Atoms are numbered by their lines in that point's own structure, and angles are in degrees.", "free_energies": "A free energy adds to each method's energy the zero-point and thermal terms of a rigid rotor and harmonic oscillator, with Grimme's free-rotor entropy for soft modes, at 1 mol/L. Each state is the lowest arrangement that was found for it, with no symmetry number or entropy of conformers, so values are for one bond. Changes of conformer and of hydrogen bonds, the moves of protons away from an intermediate's centre or within the reactants' and products' complexes, and a metal's uptake of water are all taken to be fast.", "barriers_and_rates": "The barrier is the largest rise in free energy along the path, from the separate reactants, their complex, or any intermediate that is reached before that rise's top. B3LYP-D4, with estimated thermal terms, judges which minima off the path are so reached. But where such a minimum seemed deep enough to raise the barrier, and its way in lay within about 30 kJ/mol of that top, ωB97M-V at 25 °C settles it for all methods. Every method's barrier is along the path that is lowest by ωB97M-V, which needn't be its own lowest. Rates are Eyring's, with no tunnelling or recrossing. The continuum is that of pure water at 25 °C at every temperature, which is a rough stand-in for a hot or concentrated bath, and its own entropy is counted in the energy. Bringing molecules together costs a gas's entropy here, so a barrier from the separate reactants probably grows too fast with temperature, by roughly 15 kJ/mol in 100 K, and these rates give no reliable activation energy."}, "known_errors": "These calculations missed their check against measurements, in every method. On 31 measured rates of molecules in water, ωB97M-V's barriers are 13 kJ/mol (17%) off on average, which is over a hundredfold in rate. It orders 49 of 53 clearly different pairs of molecules' rates rightly, but its differences are about as far off as the measured ones are large. Against 19 etch rates of Si, Ge and their compounds, each taken as one site's barrier, it's 27 kJ/mol (30%) off, and orders only 16 of 21 clear pairs rightly, so it doesn't predict selectivities. Its 22 activation energies are 30 kJ/mol (51%) too low on average. No molecule tested an oxidation, fluoride's attack on Si, or any bond of Si or Ge but Si–O, and nothing tested HfO₂, ZrO₂, a low-k film or any III–V compound but AlN. For Si–N bonds, ωB97M-V's barriers are 38 kJ/mol (40%) too low on average against six etch rates of silicon nitride, and they wrongly make it faster than silica in dilute HF. Water's own path also runs in such a bath, so a barrier above water's doesn't mean that this etchant slows the step. In our own tests, three new searches in place of the one, with an earlier and less thorough way of following them up, moved 102 barriers by 4 kJ/mol (6%) on average, 13 of them by over 10, and by at most 26. Converging and vibrating the structures again in a triple-zeta basis on every atom moved 21 smaller cases' barriers by 1.2 kJ/mol (1.4%) on average, and by at most 4. The forces leave out the grid's response. Adding it, on a finer grid, moved 34 structures' free energies by 0.3 kJ/mol on average (0.4% of a typical barrier), and by at most 3.", "separate_reactants": {"about": "The zero of every level is the cluster alone at 1 mol/L, and the etchant together with its waters at 1 mol/L, each in the continuum.", "cluster": {"centre": "Si2", "centre's_charge": 1.68, "centre's_neighbours": [{"atoms": "Si2–N5", "group": "NH(Si), which leaves", "length_ang": 1.739, "bond_order": 0.75, "charge": -1.2, "hydrogen_bonds_accepted": 0}, {"atoms": "Si2–C1", "group": "CH₃", "length_ang": 1.864, "bond_order": 0.79, "charge": -0.93, "angle_from_the_leaving_atom": 107}, {"atoms": "Si2–N3", "group": "NH₂", "length_ang": 1.724, "bond_order": 0.81, "charge": -1.04, "hydrogen_bonds_accepted": 0, "angle_from_the_leaving_atom": 103}, {"atoms": "Si2–N4", "group": "NH₂", "length_ang": 1.727, "bond_order": 0.82, "charge": -1.05, "hydrogen_bonds_accepted": 0, "angle_from_the_leaving_atom": 118}], "highest_filled_eV": -9.227, "lowest_empty_eV": 0.889}, "etchant_with_its_waters": {"molecules": "OH⁻ + 3 H₂O", "highest_filled_eV": -9.85}}, "mechanism": "associative: the centre takes a new group, and the bond breaks afterwards", "lowest_path_found": [{"point": "the reactants' complex", "molecules": "Si₂CH₁₁N₃ + OH⁻ + 3 H₂O", "free_energy_at_25_C_kJ_per_mol": {"ωB97M-V": 28.8, "PBE0-D3(BJ)": 24.5, "r²SCAN-D4": 22.8, "LC-ωPBE-D3(BJ)": 30.8, "ωB97M-V in C-PCM": 34.9}, "energy_without_thermal_terms_by_ωB97M-V_kJ_per_mol": -37.3, "centre": "Si2", "centre's_charge": 1.68, "centre's_neighbours": [{"atoms": "Si2–N5", "group": "NH(Si), which leaves", "length_ang": 1.726, "bond_order": 0.78, "charge": -1.2, "hydrogen_bonds_accepted": 0}, {"atoms": "Si2–C1", "group": "CH₃", "length_ang": 1.863, "bond_order": 0.8, "charge": -0.92, "angle_from_the_leaving_atom": 107}, {"atoms": "Si2–N3", "group": "NH₂", "length_ang": 1.736, "bond_order": 0.79, "charge": -1.01, "hydrogen_bonds_accepted": 1, "angle_from_the_leaving_atom": 105}, {"atoms": "Si2–N4", "group": "NH₂", "length_ang": 1.74, "bond_order": 0.77, "charge": -1.03, "hydrogen_bonds_accepted": 1, "angle_from_the_leaving_atom": 115}]}, {"point": "saddle 1", "what": "Between the two ends of its descents, Si2–O7 forms.", "unstable_mode_per_cm": "143i", "that_mode_mostly_changes": ["Si2–O7"], "free_energy_at_25_C_kJ_per_mol": {"ωB97M-V": 63.9, "PBE0-D3(BJ)": 67.5, "r²SCAN-D4": 61.5, "LC-ωPBE-D3(BJ)": 70.1, "ωB97M-V in C-PCM": 66.3}, "energy_without_thermal_terms_by_ωB97M-V_kJ_per_mol": -6.7, "centre": "Si2", "centre's_charge": 1.64, "centre's_neighbours": [{"atoms": "Si2–N5", "group": "NH(Si), which leaves", "length_ang": 1.747, "bond_order": 0.74, "charge": -1.18, "hydrogen_bonds_accepted": 0}, {"atoms": "Si2–C1", "group": "CH₃", "length_ang": 1.876, "bond_order": 0.79, "charge": -0.9, "angle_from_the_leaving_atom": 115}, {"atoms": "Si2–N3", "group": "NH₂", "length_ang": 1.777, "bond_order": 0.72, "charge": -1.05, "hydrogen_bonds_accepted": 0, "angle_from_the_leaving_atom": 102}, {"atoms": "Si2–N4", "group": "NH₂", "length_ang": 1.761, "bond_order": 0.74, "charge": -0.98, "hydrogen_bonds_accepted": 1, "angle_from_the_leaving_atom": 116}, {"atoms": "Si2–O7", "group": "OH", "length_ang": 2.395, "bond_order": 0.2, "charge": -0.92, "hydrogen_bonds_accepted": 2, "angle_from_the_leaving_atom": 81}]}, {"point": "intermediate 1", "what": "an adduct", "molecules": "Si₂CH₁₂N₃O⁻ + 3 H₂O", "free_energy_at_25_C_kJ_per_mol": {"ωB97M-V": 54.3, "PBE0-D3(BJ)": 56.3, "r²SCAN-D4": 49.5, "LC-ωPBE-D3(BJ)": 61.4, "ωB97M-V in C-PCM": 57.4}, "energy_without_thermal_terms_by_ωB97M-V_kJ_per_mol": -33.5, "centre": "Si2", "centre's_charge": 1.64, "centre's_neighbours": [{"atoms": "Si2–N5", "group": "NH(Si), which leaves", "length_ang": 1.771, "bond_order": 0.72, "charge": -1.17, "hydrogen_bonds_accepted": 0}, {"atoms": "Si2–C1", "group": "CH₃", "length_ang": 1.899, "bond_order": 0.75, "charge": -0.9, "angle_from_the_leaving_atom": 118}, {"atoms": "Si2–N3", "group": "NH₂", "length_ang": 1.794, "bond_order": 0.7, "charge": -0.97, "hydrogen_bonds_accepted": 1, "angle_from_the_leaving_atom": 121}, {"atoms": "Si2–N4", "group": "NH₂", "length_ang": 1.882, "bond_order": 0.57, "charge": -0.99, "hydrogen_bonds_accepted": 1, "angle_from_the_leaving_atom": 95}, {"atoms": "Si2–O8", "group": "OH", "length_ang": 1.872, "bond_order": 0.47, "charge": -0.93, "hydrogen_bonds_accepted": 1, "angle_from_the_leaving_atom": 90}]}, {"point": "saddle 2", "what": "Between the two ends of its descents, Si2–N5 breaks and H23 moves from O8 to N5.", "unstable_mode_per_cm": "1077i", "that_mode_mostly_changes": ["O8–H23", "N5–H23"], "free_energy_at_25_C_kJ_per_mol": {"ωB97M-V": 73.7, "PBE0-D3(BJ)": 71.2, "r²SCAN-D4": 63.6, "LC-ωPBE-D3(BJ)": 75.1, "ωB97M-V in C-PCM": 86.6}, "energy_without_thermal_terms_by_ωB97M-V_kJ_per_mol": 0.6, "centre": "Si2", "centre's_charge": 1.65, "centre's_neighbours": [{"atoms": "Si2–N5", "group": "NH₂(Si), which leaves", "length_ang": 2.057, "bond_order": 0.41, "charge": -1.05, "hydrogen_bonds_accepted": 0}, {"atoms": "Si2–C1", "group": "CH₃", "length_ang": 1.893, "bond_order": 0.77, "charge": -0.9, "angle_from_the_leaving_atom": 90}, {"atoms": "Si2–N3", "group": "NH₂", "length_ang": 1.765, "bond_order": 0.75, "charge": -1.0, "hydrogen_bonds_accepted": 1, "angle_from_the_leaving_atom": 87}, {"atoms": "Si2–N4", "group": "NH₂", "length_ang": 1.772, "bond_order": 0.73, "charge": -0.98, "hydrogen_bonds_accepted": 1, "angle_from_the_leaving_atom": 88}, {"atoms": "Si2–O7", "group": "OH", "length_ang": 1.792, "bond_order": 0.55, "charge": -0.98, "hydrogen_bonds_accepted": 0, "angle_from_the_leaving_atom": 176}], "other_changing_bonds": [{"atoms": "N5–H23", "length_ang": 1.266, "bond_order": 0.47}, {"atoms": "O8–H23", "length_ang": 1.265, "bond_order": 0.39}]}, {"point": "the products' complex", "molecules": "SiCH₇N₂O⁻ + SiH₅N + 3 H₂O", "free_energy_at_25_C_kJ_per_mol": {"ωB97M-V": -20.8, "PBE0-D3(BJ)": -21.2, "r²SCAN-D4": -27.9, "LC-ωPBE-D3(BJ)": -16.0, "ωB97M-V in C-PCM": -14.7}, "energy_without_thermal_terms_by_ωB97M-V_kJ_per_mol": -86.6, "centre": "Si2", "centre's_charge": 1.69, "centre's_neighbours": [{"atoms": "Si2–N5", "group": "NH₂(Si), which leaves", "length_ang": 3.779, "bond_order": 0, "charge": -1.02, "hydrogen_bonds_accepted": 1}, {"atoms": "Si2–C1", "group": "CH₃", "length_ang": 1.874, "bond_order": 0.76, "charge": -0.93}, {"atoms": "Si2–N3", "group": "NH₂", "length_ang": 1.74, "bond_order": 0.78, "charge": -1.06, "hydrogen_bonds_accepted": 0}, {"atoms": "Si2–N4", "group": "NH₂", "length_ang": 1.76, "bond_order": 0.72, "charge": -1.02, "hydrogen_bonds_accepted": 1}, {"atoms": "Si2–O8", "group": "O", "length_ang": 1.612, "bond_order": 0.9, "charge": -1.06, "hydrogen_bonds_accepted": 3}]}], "barrier": {"at_25_C_kJ_per_mol": {"ωB97M-V": 73.7, "PBE0-D3(BJ)": 71.2, "r²SCAN-D4": 63.6, "LC-ωPBE-D3(BJ)": 75.1, "ωB97M-V in C-PCM": 86.6}, "range_over_the_methods_kJ_per_mol": 23.0, "that_range_as_percent_of_ωB97M-V's_barrier": 31, "by_ωB97M-V_it_runs": "from the separate reactants to saddle 2", "its_parts_by_ωB97M-V_kJ_per_mol": {"energy_in_a_vacuum": -23.8, "the_continuum": 24.4, "zero_point_energy": 12.3, "thermal_enthalpy": -6.1, "minus_T_times_entropy": 66.9}, "the_same_rise_by_the_structures'_B3LYP-D4_kJ_per_mol": 88.0}, "rates": [{"celsius": 25, "barrier_by_ωB97M-V_kJ_per_mol": 73.7, "log10_of_the_rate_per_second_with_1_mol_per_L_of_etchant": {"ωB97M-V": -0.1, "PBE0-D3(BJ)": 0.3, "r²SCAN-D4": 1.7, "LC-ωPBE-D3(BJ)": -0.4, "ωB97M-V in C-PCM": -2.4}, "log10_of_the_dilute_rate_constant_from_the_separate_reactants_by_ωB97M-V_L_per_mol_s": -0.1}, {"celsius": 80, "barrier_by_ωB97M-V_kJ_per_mol": 85.7, "log10_of_the_rate_per_second_with_1_mol_per_L_of_etchant": {"ωB97M-V": 0.2, "PBE0-D3(BJ)": 0.6, "r²SCAN-D4": 1.7, "LC-ωPBE-D3(BJ)": 0.0, "ωB97M-V in C-PCM": -1.7}}], "another_path": {"mechanism": "associative: the centre takes a new group, and the bond breaks afterwards", "points": ["the reactants' complex", "saddle 1", "intermediate 1", {"point": "saddle 3", "what": "Between the two ends of its descents, H22 moves from O7 to N4.", "unstable_mode_per_cm": "960i", "that_mode_mostly_changes": ["N4–H22", "O7–H22"], "free_energy_at_25_C_kJ_per_mol": {"ωB97M-V": 48.7, "PBE0-D3(BJ)": 46.3, "r²SCAN-D4": 38.8, "LC-ωPBE-D3(BJ)": 51.3, "ωB97M-V in C-PCM": 52.4}, "energy_without_thermal_terms_by_ωB97M-V_kJ_per_mol": -23.2, "note": "By ωB97M-V, with the thermal terms, it lies under a neighbouring minimum, and so is no barrier from that side.", "centre": "Si2", "centre's_charge": 1.64, "centre's_neighbours": [{"atoms": "Si2–N5", "group": "NH(Si), which leaves", "length_ang": 1.765, "bond_order": 0.73, "charge": -1.17, "hydrogen_bonds_accepted": 0}, {"atoms": "Si2–C1", "group": "CH₃", "length_ang": 1.899, "bond_order": 0.75, "charge": -0.91, "angle_from_the_leaving_atom": 117}, {"atoms": "Si2–N3", "group": "NH₂", "length_ang": 1.772, "bond_order": 0.73, "charge": -0.99, "hydrogen_bonds_accepted": 1, "angle_from_the_leaving_atom": 122}, {"atoms": "Si2–N4", "group": "NH₂", "length_ang": 1.929, "bond_order": 0.52, "charge": -0.9, "hydrogen_bonds_accepted": 1, "angle_from_the_leaving_atom": 93}, {"atoms": "Si2–O8", "group": "OH", "length_ang": 1.85, "bond_order": 0.47, "charge": -0.89, "hydrogen_bonds_accepted": 1, "angle_from_the_leaving_atom": 89}], "other_changing_bonds": [{"atoms": "N4–H22", "length_ang": 1.346, "bond_order": 0.41}, {"atoms": "O7–H22", "length_ang": 1.184, "bond_order": 0.47}]}, {"point": "intermediate 2", "what": "an adduct", "molecules": "Si₂CH₁₃N₃O + OH⁻ + 2 H₂O", "free_energy_at_25_C_kJ_per_mol": {"ωB97M-V": 24.6, "PBE0-D3(BJ)": 28.0, "r²SCAN-D4": 20.9, "LC-ωPBE-D3(BJ)": 29.8, "ωB97M-V in C-PCM": 29.6}, "energy_without_thermal_terms_by_ωB97M-V_kJ_per_mol": -54.3, "centre": "Si2", "centre's_charge": 1.67, "centre's_neighbours": [{"atoms": "Si2–N5", "group": "NH(Si), which leaves", "length_ang": 1.748, "bond_order": 0.75, "charge": -1.18, "hydrogen_bonds_accepted": 0}, {"atoms": "Si2–C1", "group": "CH₃", "length_ang": 1.89, "bond_order": 0.76, "charge": -0.91, "angle_from_the_leaving_atom": 120}, {"atoms": "Si2–N3", "group": "NH₂", "length_ang": 1.763, "bond_order": 0.74, "charge": -1.01, "hydrogen_bonds_accepted": 1, "angle_from_the_leaving_atom": 121}, {"atoms": "Si2–N4", "group": "NH₃", "length_ang": 2.121, "bond_order": 0.35, "charge": -0.78, "hydrogen_bonds_accepted": 0, "angle_from_the_leaving_atom": 85}, {"atoms": "Si2–O8", "group": "OH", "length_ang": 1.763, "bond_order": 0.57, "charge": -0.94, "hydrogen_bonds_accepted": 0, "angle_from_the_leaving_atom": 90}]}, {"point": "saddle 4", "what": "Between the two ends of its descents, Si2–N5 breaks, H14 moves from N3 to O10, H16 moves from O7 to N5 and H27 moves from O9 to O7.", "unstable_mode_per_cm": "828i", "that_mode_mostly_changes": ["O7–H16", "N5–H16"], "free_energy_at_25_C_kJ_per_mol": {"ωB97M-V": 81.7, "PBE0-D3(BJ)": 75.1, "r²SCAN-D4": 65.6, "LC-ωPBE-D3(BJ)": 79.1, "ωB97M-V in C-PCM": 97.5}, "energy_without_thermal_terms_by_ωB97M-V_kJ_per_mol": 7.8, "centre": "Si2", "centre's_charge": 1.66, "centre's_neighbours": [{"atoms": "Si2–N5", "group": "NH₂(Si), which leaves", "length_ang": 1.992, "bond_order": 0.45, "charge": -1.03, "hydrogen_bonds_accepted": 0}, {"atoms": "Si2–C1", "group": "CH₃", "length_ang": 1.883, "bond_order": 0.77, "charge": -0.92, "angle_from_the_leaving_atom": 93}, {"atoms": "Si2–N3", "group": "NH₃", "length_ang": 1.993, "bond_order": 0.44, "charge": -0.78, "hydrogen_bonds_accepted": 0, "angle_from_the_leaving_atom": 174}, {"atoms": "Si2–N4", "group": "NH₂", "length_ang": 1.725, "bond_order": 0.84, "charge": -1.03, "hydrogen_bonds_accepted": 0, "angle_from_the_leaving_atom": 90}, {"atoms": "Si2–O9", "group": "OH", "length_ang": 1.686, "bond_order": 0.7, "charge": -0.92, "hydrogen_bonds_accepted": 1, "angle_from_the_leaving_atom": 91}], "other_changing_bonds": [{"atoms": "N5–H16", "length_ang": 1.214, "bond_order": 0.51}, {"atoms": "O7–H16", "length_ang": 1.314, "bond_order": 0.34}, {"atoms": "O7–H27", "length_ang": 1.705, "bond_order": 0.13}]}, "the products' complex"], "barrier_at_25_C_kJ_per_mol": {"ωB97M-V": 81.7, "PBE0-D3(BJ)": 75.1, "r²SCAN-D4": 65.6, "LC-ωPBE-D3(BJ)": 79.1, "ωB97M-V in C-PCM": 97.5}}, "net_reaction": {"about": "That bond's reaction with the neutral reagent, between separate molecules in the continuum with no explicit water, each at 1 mol/L but for water, which is pure. Against eight measured equilibria, ωB97M-V's net reactions are 28 kJ/mol (109%) too favourable for the four in which HF replaces a borate's OH, and 6 (47%) off on average for the rest.", "smiles": "C[Si](N)(N)N[SiH3] + O >> C[Si](N)(N)O + N[SiH3]", "free_energy_at_25_C_kJ_per_mol": {"ωB97M-V": -41.6, "PBE0-D3(BJ)": -37.9, "r²SCAN-D4": -43.2, "LC-ωPBE-D3(BJ)": -37.4, "CCSD(T)": -39.6, "ωB97M-V in C-PCM": -45.2}, "energy_without_thermal_terms_by_ωB97M-V_kJ_per_mol": -27.0}, "other_saddles_or_held_points": {"about": "These are the structures' own B3LYP-D4 energies, with no thermal terms, above the reactants' complex. None is on the paths above.", "list": [{"between": ["the products' complex", "an adduct"], "is_a_saddle": true, "energy_kJ_per_mol": 37.2, "changing_bonds_ang": ["Si–N 2.46"]}, {"between": ["an adduct", "a side reaction's product"], "is_a_saddle": true, "energy_kJ_per_mol": 39.6, "changing_bonds_ang": ["Si–N 2.21", "N–H 1.23", "O–H 1.31"]}, {"between": ["an adduct", "a side reaction's product"], "is_a_saddle": true, "energy_kJ_per_mol": 48.6, "changing_bonds_ang": ["Si–N 2.09", "N–H 1.21", "O–H 1.55", "O–H 1.33", "O–H 1.03"]}, {"between": ["an adduct", "an adduct"], "is_a_saddle": true, "energy_kJ_per_mol": 49.3, "changing_bonds_ang": ["O–H 1.25", "O–H 1.18"]}]}, "starts_in_the_search": 9090, "series": ["Si–NHSiH₃, with NH₂ or CH₃ on the centre, in which what changes is the number of CH₃ groups on the centre", "Si(CH₃)(NH₂)₂–NHSiH₃ with each etchant"], "structures_ang": {"the separate cluster": ["C -0.803 -0.212 -2.099", "Si 0.226 -0.008 -0.558", "N 0.788 1.567 -0.137", "N 1.670 -0.920 -0.812", "N -0.777 -0.439 0.795", "Si -0.579 0.009 2.448", "H -1.707 0.415 -2.049", "H -0.234 0.074 -2.998", "H -1.126 -1.260 -2.221", "H 0.125 2.284 0.151", "H 1.556 1.983 -0.659", "H 1.611 -1.806 -1.311", "H 2.357 -0.991 -0.062", "H -1.529 -1.103 0.607", "H 0.823 -0.178 2.911", "H -0.931 1.430 2.718", "H -1.470 -0.845 3.276"], "the reactants' complex": ["C 0.376 -0.147 3.066", "Si -0.212 0.152 1.324", "N -1.920 0.094 1.020", "N 0.271 1.766 0.888", "N 0.456 -1.093 0.333", "Si 1.911 -1.987 0.541", "O -0.190 0.731 -3.014", "O -2.354 1.355 -1.586", "O -0.693 -1.719 -2.412", "O 1.854 1.571 -1.553", "H -0.091 0.568 3.763", "H 1.470 -0.019 3.143", "H 0.130 -1.167 3.401", "H -2.508 0.746 1.541", "H -2.361 -0.826 1.027", "H 0.785 2.314 1.577", "H -0.405 2.364 0.414", "H 0.003 -1.250 -0.579", "H 2.249 -2.650 -0.743", "H 1.805 -3.041 1.588", "H 3.048 -1.115 0.945", "H -0.236 0.953 -3.955", "H -1.546 1.144 -2.145", "H -2.207 0.882 -0.735", "H -1.654 -1.765 -2.304", "H -0.506 -0.755 -2.708", "H 1.111 1.267 -2.161", "H 1.414 1.626 -0.674"], "saddle 1": ["C 1.477 1.938 0.634", "Si 0.761 0.399 -0.165", "N 2.004 0.056 -1.388", "N 0.850 -1.171 0.628", "N -0.649 0.666 -1.161", "Si -0.755 0.449 -2.859", "O -0.881 0.613 1.565", "O -2.664 -1.248 1.033", "O -0.909 -2.878 -0.628", "O 0.353 0.429 3.821", "H 0.702 2.671 0.899", "H 2.020 1.678 1.557", "H 2.195 2.426 -0.047", "H 2.314 0.814 -1.992", "H 1.943 -0.800 -1.937", "H -1.529 0.811 -0.672", "H 1.783 -1.582 0.620", "H -1.250 1.504 1.503", "H -2.156 0.743 -3.269", "H 0.140 1.349 -3.635", "H -0.448 -0.939 -3.316", "H -1.994 -0.516 1.239", "H 0.475 -1.217 1.572", "H -2.185 -1.840 0.421", "H -0.940 -2.632 -1.565", "H -0.219 -2.265 -0.223", "H -0.281 0.033 4.435", "H -0.156 0.511 2.931"], "intermediate 1": ["C 1.438 -0.396 -1.116", "Si -0.094 0.440 -0.367", "N -0.453 0.317 1.386", "N -1.125 -1.112 -0.628", "N -1.093 1.453 -1.422", "Si -2.510 1.047 -2.295", "O 2.984 1.164 1.676", "O 0.982 1.921 0.030", "O 1.514 -1.198 2.489", "O 0.041 -3.117 0.833", "H 2.170 0.326 -1.507", "H 1.950 -1.003 -0.352", "H 1.160 -1.082 -1.934", "H -0.409 1.183 1.921", "H -1.312 -0.173 1.635", "H -1.133 -1.470 -1.584", "H -2.100 -1.077 -0.320", "H -0.771 2.412 -1.549", "H -3.648 0.597 -1.444", "H -2.966 2.268 -3.019", "H -2.323 -0.019 -3.320", "H 2.255 1.471 1.066", "H 2.634 0.327 2.041", "H 0.495 2.624 0.483", "H 1.339 -1.268 3.440", "H 0.756 -0.628 2.118", "H 0.615 -2.629 1.453", "H -0.398 -2.381 0.286"], "saddle 2": ["C 0.215 -0.935 -1.386", "Si -0.224 0.744 -0.631", "N -1.921 1.049 -0.254", "N 1.082 1.869 -0.216", "N -0.049 -0.051 1.258", "Si 1.495 -0.576 1.887", "O -0.344 1.556 -2.224", "O -1.540 -2.088 1.437", "O 3.549 0.873 -1.052", "O -3.236 -1.464 -0.547", "H 1.250 -0.905 -1.767", "H -0.436 -1.137 -2.252", "H 0.136 -1.790 -0.700", "H -2.222 1.097 0.717", "H -2.356 1.805 -0.780", "H 1.196 2.130 0.761", "H 1.102 2.716 -0.783", "H -0.452 0.627 1.916", "H 2.375 0.565 2.252", "H 1.310 -1.395 3.116", "H 2.189 -1.410 0.880", "H -0.879 1.058 -2.856", "H -0.814 -1.056 1.346", "H -1.921 -2.070 2.327", "H 3.394 -0.050 -1.303", "H 2.654 1.196 -0.738", "H -2.872 -0.545 -0.615", "H -2.682 -1.812 0.207"], "the products' complex": ["C 0.089 -3.215 0.385", "Si 0.031 -1.455 -0.258", "N -1.653 -1.125 -0.543", "N 0.736 -1.280 -1.861", "N -0.056 2.300 0.156", "Si -1.648 2.806 0.601", "O 3.044 0.662 -0.102", "O 0.818 -0.446 0.721", "O -0.177 0.006 3.090", "O 0.288 1.436 -2.565", "H 1.131 -3.526 0.568", "H -0.359 -3.928 -0.327", "H -0.456 -3.302 1.340", "H -2.316 -1.387 0.186", "H -1.909 -0.208 -0.906", "H 1.753 -1.353 -1.903", "H 0.346 -1.885 -2.586", "H 0.234 1.343 0.428", "H -1.931 2.816 2.066", "H -1.858 4.186 0.095", "H -2.630 1.891 -0.032", "H 2.798 1.140 -0.907", "H 0.141 1.835 -1.673", "H 0.701 2.950 0.372", "H 0.043 -0.763 3.635", "H 0.214 -0.200 2.178", "H 2.184 0.228 0.205", "H 0.440 0.474 -2.365"], "saddle 3": ["C -1.190 -1.589 0.463", "Si -0.010 -0.233 -0.151", "N -0.144 1.429 0.449", "N -1.230 0.231 -1.572", "N 1.256 -0.710 -1.284", "Si 2.867 -1.142 -0.883", "O -3.593 0.700 -0.800", "O 1.165 -0.536 1.245", "O -2.720 1.653 1.601", "O 2.907 1.060 2.436", "H -1.830 -1.990 -0.339", "H -1.858 -1.178 1.238", "H -0.652 -2.437 0.918", "H -0.331 2.160 -0.235", "H 0.589 1.745 1.079", "H -1.323 -0.547 -2.230", "H -0.899 1.019 -2.136", "H 1.048 -0.659 -2.280", "H 3.680 -0.070 -0.243", "H 3.559 -1.464 -2.168", "H 2.999 -2.354 -0.027", "H -2.486 0.503 -1.173", "H 2.263 0.445 1.977", "H 1.160 -1.446 1.569", "H -1.765 1.589 1.331", "H -3.169 1.341 0.772", "H -3.957 1.375 -1.391", "H 3.664 1.104 1.834"], "intermediate 2": ["C 2.692 0.170 -0.853", "Si 1.192 0.087 0.294", "N 0.852 1.480 1.320", "N 0.137 1.167 -1.196", "N -0.012 -1.156 0.050", "Si -0.057 -2.691 0.818", "O -2.700 1.237 -0.574", "O 1.907 -0.862 1.597", "O -2.530 -0.925 -1.953", "O -1.943 1.322 1.955", "H 3.617 -0.175 -0.366", "H 2.866 1.195 -1.220", "H 2.527 -0.468 -1.739", "H 0.793 2.408 0.904", "H 1.393 1.533 2.181", "H 0.541 2.093 -1.357", "H -0.873 1.299 -0.980", "H -0.771 -1.005 -0.615", "H -1.220 -3.422 0.234", "H -0.281 -2.660 2.289", "H 1.140 -3.543 0.581", "H 0.183 0.679 -2.094", "H -0.962 1.345 1.825", "H 2.849 -0.698 1.734", "H -3.088 -1.581 -1.512", "H -2.657 -0.058 -1.414", "H -3.302 1.913 -0.917", "H -2.292 1.316 1.009"], "saddle 4": ["C 1.320 -1.206 -1.152", "Si 0.045 -0.106 -0.310", "N -0.267 0.962 -1.964", "N -1.645 -0.453 -0.306", "N 0.230 -1.053 1.433", "Si 0.398 -2.798 1.565", "O 2.053 0.341 2.463", "O -1.041 3.498 0.455", "O 0.698 1.295 0.362", "O -2.267 2.907 -1.775", "H 2.209 -1.329 -0.512", "H 1.661 -0.805 -2.118", "H 0.911 -2.213 -1.342", "H -1.033 1.690 -1.882", "H -0.514 0.365 -2.759", "H 1.162 -0.488 1.968", "H -2.300 -0.093 -0.993", "H -0.398 2.759 0.507", "H 0.030 -3.226 2.939", "H 1.809 -3.166 1.307", "H -0.475 -3.512 0.601", "H -3.120 2.482 -1.601", "H -1.562 3.288 -0.395", "H 0.588 1.455 -2.234", "H -2.110 -1.010 0.403", "H 2.923 0.049 2.154", "H 1.257 1.117 1.170", "H -0.560 -0.750 2.014"]}, "run_times": ["search by a learned potential (OrbMol-v2) plus a model of solvation (28 atoms): 792 s on 32 vCPUs (AMD EPYC).", "convergence of saddles, with the descents to their ends, by B3LYP-D4 in C-PCM water, in PySCF, 16 runs (28 atoms): 50 to 1,306 s each on 8 vCPUs (AMD EPYC, Intel Xeon).", "relaxation of the lowest candidates by B3LYP-D4 in C-PCM water, in PySCF, 4 runs (28 atoms): 328 to 503 s each on 8 vCPUs (AMD EPYC, Intel Xeon).", "vibrations by B3LYP-D4 in C-PCM water, in PySCF, 9 runs (17 to 28 atoms): 150 to 997 s each on 16 vCPUs (AMD EPYC, Intel Xeon).", "search by a learned potential (OrbMol-v2) plus a model of solvation, 3 runs (11 to 17 atoms): 73 to 298 s each on 16 vCPUs (AMD EPYC, Intel Xeon).", "relaxation of the lowest candidates by B3LYP-D4 in C-PCM water, in PySCF, 5 runs (3 to 17 atoms): 17 to 327 s each on 4 vCPUs (AMD EPYC).", "vibrations by B3LYP-D4 in C-PCM water, in PySCF, 4 runs (3 to 13 atoms): 7 to 235 s each on 4 vCPUs (AMD EPYC).", "search by a learned potential (OrbMol-v2) plus a model of solvation, 2 runs (3 to 7 atoms): 10 to 22 s each on 4 vCPUs (AMD EPYC).", "def2-TZVPD single points in PySCF, in four functionals in SMD water, and in ωB97M-V also in C-PCM and a vacuum, 13 runs (3 to 28 atoms): 18 to 958 s each on 4 vCPUs (AMD EPYC, Intel Xeon)."]}